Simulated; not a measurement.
{"formula": "Sc2Fe2C3", "space_group": "C2/m", "property": "magnetic ground state among collinear orders", "method": {"name": "r²SCAN", "program": "dft", "known_error": "On metals of V to Ni other than oxides and halides in our tests, it told rightly whether a magnet has a net moment or is an antiferromagnet in 82 of 96, made strong magnets' net moments 14% too large on average, and gave moments to 13 of 22 that have no magnetic order. Its competing phases and elements may have used any of our builds. Put on one zero, their energies agreed within 0.13 meV per atom in nine of ten, but about one magnetic run in fifty ended in another state."}, "notes": ["The moments are spins alone, and a site's is that within a sphere whose radius is about 0.4 of its atom's shortest bond.", "A label such as C2 counts that element's sites, in the structure's order.", "r²SCAN puts the magnetic metals Cr, Fe and Co too low in energy beside many of their compounds, so one that has been made can seem unstable, most of all where that element is among its competing phases.", "Plain r²SCAN's moments in the antiferromagnetic metals that we tested were about right where the measured ones are large, but 1 to 2 μB too high where those are about 2 μB or less. Plain r²SCAN also gives moments, small or large, to many metals that have no magnetic order."], "caution": "Some of these results are doubtful; see the notes after them.", "structure": {"cell": {"a": 10.523, "b": 3.159, "c": 5.329, "beta": 114.92}, "sites": [["Sc", "4i", 0.3924, 0, 0.1623], ["Fe", "4i", 0.1646, 0, 0.3257], ["C", "2a", 0, 0, 0], ["C", "4i", 0.2347, 0, 0.7177]], "relaxed_in": "r²SCAN", "starting_structure": "a calculated one, made by putting other elements into a structure from the Materials Project or the Crystallography Open Database and relaxing it with the learned potential PET-OMat"}, "values": {"magnetic_order": "antiferromagnetic", "kind_of_order_is_decided_in_this_method": true, "net_moment_μB_per_formula_unit": 0.0, "site_moments_μB": {"Fe": [1.52, -1.52], "C2": [0.05, -0.05]}, "list_of_orders": [{"order": "the ground state's order (spins opposed in half of the Fe–Fe pairs at 2.50 Å, all at 4.61 Å and all at 6.42 Å)", "energy_meV_per_magnetic_atom": -55}, {"order": "spins opposed in half of the Fe–Fe pairs at 2.50 Å, none at 4.61 Å and none at 6.42 Å", "energy_meV_per_magnetic_atom": -53}, {"order": "spins opposed in half of the Fe–Fe pairs at 2.50 Å, none at 4.61 Å and all at 6.42 Å", "energy_meV_per_magnetic_atom": -52}, {"order": "spins opposed in half of the Fe–Fe pairs at 2.50 Å, all at 4.61 Å and none at 6.42 Å", "energy_meV_per_magnetic_atom": -45}, {"order": "spins opposed in all of the Fe–Fe pairs at 2.50 Å, none at 4.61 Å and none at 6.42 Å", "energy_meV_per_magnetic_atom": -27}, {"order": "parallel spins (0.8 μB on Fe)", "energy_meV_per_magnetic_atom": 0}]}, "ground_state": {"method": "r²SCAN", "program": "dft", "energy_above_hull_meV_per_atom": 86}, "notes_on_the_results": {"notes": ["By their coarse meshes of k-points, the list's energies can be several meV off.", "Spins are opposed in half of the Fe–Fe pairs at 2.52 Å and in all at 3.16 Å.", "This is the lowest state found from 21 collinear starts. The list's distances and energies, per Fe, are from rougher runs with fewer k-points, on the structure relaxed from parallel spins. With the two compared states relaxed and with the full k-points, this state lies 65 meV per Fe below parallel spins. The list leaves out further states, from −19.4 up.", "In its magnetic order, a distortion shifts atoms by up to 0.01 Å, which is averaged out in the structure that is given."]}}